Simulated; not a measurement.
{"formula": "K3Na2AgF9", "space_group": "C2/m", "property": "Bader charges", "method": {"name": "r²SCAN, with Bader's analysis of the density", "program": "our DFT code", "known_error": "In our tests on over 100 crystals, our DFT code's and VASP's mean charges of an element differed by 0.01 e in the median, and by about 0.3 e at most, in perchlorates, where our DFT code's match a calculation with all the electrons."}, "notes": ["Sites are numbered by element in the order of the structure's list, and are given only where an element's atoms differ by 0.05 e or more.", "A Bader charge is not an oxidation state: in a salt it's usually smaller, and in an alloy it also counts how the atoms share the space.", "Our own script averages the atoms' charges, and gives any maximum of the density on a bond between two like atoms of a non-metal or metalloid to those atoms.", "Electrons between the atoms, as in an electride, count as an atom's unless the density has a maximum there.", "The remaining notes are on the crystal's structure and ground state.", "Without a U, r²SCAN can turn an insulating oxide or halide with moments into a metal.", "r²SCAN can give a metal moments that are too large, or that the real one lacks, and can choose the wrong order."], "caution": "The crystal's structure or ground state is in some doubt; see the notes after the results.", "structure": {"cell": {"a": 10.394, "b": 5.97, "c": 7.426, "beta": 92}, "sites": [["K", "2a", 0, 0, 0], ["K", "4i", 0.3386, 0, 0.2757], ["Na", "4i", 0.3312, 0, 0.8253], ["Ag", "2c", 0, 0, 0.5], ["F", "2b", 0, 0.5, 0], ["F", "4e", 0.25, 0.25, 0], ["F", "4i", 0.1271, 0, 0.6958], ["F", "8j", 0.1016, 0.2398, 0.3726]], "relaxed_in": "r²SCAN", "starting_structure": "a calculated one from the Alexandria database"}, "values": {"mean_charges_e": {"K": 0.9, "Na": 0.89, "Ag": 1.73, "F": -0.69}, "charges_of_unlike_sites_e": {"F1": -0.82, "F2": -0.79, "F3": -0.6, "F4": -0.66}, "mean_basin_volumes_Å3": {"K": 19.9, "Na": 7.4, "Ag": 11.2, "F": 16.1}}, "ground_state": {"method": "r²SCAN", "program": "our DFT code", "energy_above_hull_meV_per_atom": 37, "magnetic_order": "ferromagnetic"}, "notes_on_the_results": {"notes": ["The remaining notes are on the crystal's structure and ground state.", "The crystal's relaxation moved far from the starting structure.", "The crystal's relaxation began in space group P-3m1 with 15 atoms in the primitive cell, and didn't keep that symmetry.", "The ground state's Fermi level lies about 0.1 eV below a gap of about 0.4 eV, with 1 hole between them for every 15 atoms."]}, "run_times": {"this_property": ["Our DFT code, r²SCAN single point with Bader charges (15 atoms, 400 k-points, spin-polarised): 72 s on 16 vCPUs (Intel Xeon)."]}}